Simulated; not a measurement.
{"formula": "Cu2PuCl6", "space_group": "P2_1/c", "property": "relaxed structure and formation energy", "method": {"name": "r²SCAN+U+rVV10 (U = 3 eV on Cu)", "program": "dft", "known_error": "On oxides, oxysalts and halides of mono- and divalent Cu in our tests, each left out of the fit of its elements' energies, it missed measured formation enthalpies by 0.02 eV per atom on average."}, "notes": ["A learned potential took the relaxation's first steps, and DFT finished it. No distortion of lower symmetry was looked for, except any that an order of spins or orbitals brings, so the crystal may be unstable against one.", "The values with spin–orbit coupling rest on a further run, with no atom moved and the spins started along c. All the others leave it out. With Pa to Cm we haven't tested the coupling's effect on the formation energy against measurement, and it can differ much between functionals and between programs.", "The hull is built from a list of measured and predicted phases of these elements, in the same method. Most of those were relaxed by a learned potential and then loosely by DFT, which in a few left the potential's cell as it was.", "The energies of the metals with a U, and of O₂, F₂ and Cl₂, each have a shift that is fitted to measured formation enthalpies.", "The density takes Pu's mass number as 244.", "A label such as Cl1 counts that element's sites, in the structure's order.", "A partly filled 5f shell has several states in r²SCAN, and a calculation can end in one that is up to 0.1 eV per atom above the lowest, with another gap and another ranking of the magnetic orders.", "The moments on plutonium are the spins alone, without the orbital moment, which opposes the spin and is usually as large or larger. The real moments on plutonium, and their order, may be quite different, or they may vanish.", "Plutonium has no stable isotope, so this crystal is radioactive.", "r²SCAN+U+rVV10 can choose the wrong magnetic order, or give one to a crystal that really has none."], "caution": "Some of these results are doubtful; see the notes after them.", "structure": {"cell": {"a": 6.158, "b": 6.337, "c": 12.41, "beta": 117.08}, "sites": [["Cu", "4e", 0.5585, 0.1621, 0.1573], ["Pu", "2a", 0, 0, 0], ["Cl", "4e", 0.0635, 0.6806, 0.3277], ["Cl", "4e", 0.251, 0.169, 0.5012], ["Cl", "4e", 0.4145, 0.6755, 0.6619]], "relaxed_in": "r²SCAN+U+rVV10 (U = 3 eV on Cu)", "before_relaxation": {"source": "a calculated one from the Alexandria database", "space_group": "P2_1/c", "cell": {"a": 6.421, "b": 7.644, "c": 12.764, "beta": 112.17}, "sites": [["Cu", "4e", 0.4984, 0.1456, 0.071], ["Pu", "2a", 0, 0, 0], ["Cl", "4e", 0.155, 0.7357, 0.392], ["Cl", "4e", 0.1975, 0.2491, 0.43], ["Cl", "4e", 0.3807, 0.5284, 0.6783]]}}, "values": {"formation_energy_eV_per_atom": -1.466, "energy_above_hull_meV_per_atom": 25, "band_gap_eV": 0.63, "gap_is_direct": false, "least_direct_gap_eV": 0.66, "density_g_per_cm3": 4.5, "volume_Å3_per_atom": 23.95, "magnetic_order": "ferromagnetic", "kind_of_order_is_decided_in_this_method": false, "net_moment_μB_per_formula_unit": 4.0, "formation_energy_with_spin_orbit_eV_per_atom": -1.474, "band_gap_with_spin_orbit_eV": 0.72, "dimensions_of_bonding": 3, "is_polar": false, "nearest_neighbours_Å": {"Cu–Cl": 2.25, "Pu–Cl": 2.6}, "neighbours": {"Cu": "4 Cl at 2.25 to 2.40 Å and 1 Pu at 3.25 Å [CuCl₄ tetrahedron, angles 104 to 118°]", "Pu": "6 Cl (2 at 2.60, 2 at 2.61 and 2 at 2.67 Å) and 2 Cu at 3.25 Å [PuCl₆ octahedron]", "Cl1": "1 Cu at 2.25 Å and 1 Pu at 2.61 Å", "Cl2": "1 Cu at 2.27 Å and 1 Pu at 2.60 Å", "Cl3": "2 Cu at 2.33 and 2.40 Å (123° apart) and 1 Pu at 2.67 Å"}, "lowest_mixture_of_other_formulas": [{"formula": "PuCl3", "space_group": "P6_3/m", "share_of_atoms": 0.444, "formation_energy_eV_per_atom": -2.43, "structure_is_from": "the Materials Project"}, {"formula": "CuCl2", "space_group": "C2/m", "share_of_atoms": 0.333, "formation_energy_eV_per_atom": -0.754, "structure_is_from": "the Materials Project"}, {"formula": "CuCl", "space_group": "F-43m", "share_of_atoms": 0.222, "formation_energy_eV_per_atom": -0.718, "structure_is_from": "the Materials Project"}], "energy_above_that_mixture_meV_per_atom": 25}, "notes_on_the_results": {"notes": ["The crystal's relaxation moved far from the starting structure.", "Through its 4 Cl, Cu shares an edge with 1 Pu, and corners with 2 Cu (Cu–Cl–Cu 123°) and 2 Pu. Through its 6 Cl, Pu shares edges with 2 Cu, and corners with 4 Cu.", "The crystal's strongest bonds, judged by their lengths, formed chains before its relaxation, and now form a three-dimensional network. A bond that joins them, Cu–Cl, has shortened from 3.90 to 2.40 Å.", "The formation energy is relative to Cu's fitted energy, distorted δ-Pu (not its usual form, antiferromagnetic in r²SCAN+rVV10, unlike the real metal) and Cl₂'s fitted energy.", "The magnetic order is undecided, since the lowest states are too close to rank with confidence.", "The gap depends on the order: in r²SCAN+U+rVV10 and on the same k-points, another state, with opposed spins and no net moment, has a gap that is 0.06 eV wider.", "Occupations of the d shells' natural orbitals, out of 1 for each spin, with U = 3 eV on Cu: Cu, majority 1.00, 0.99 × 3, 0.97 and minority 1.00, 0.99, 0.98, 0.97, 0.95.", "The band gap is indirect, from the zone-boundary point k = (0.5, 0, 0) to the zone-boundary point k = (0.5, 0.5, −0.5). Both edges of the gap belong to the majority spin. The least direct gap within one spin lies at the zone-boundary point k = (0.5, 0, 0). r²SCAN puts the filled 5f levels of plutonium too high and the empty ones too low, so the real gap may be much wider than r²SCAN's, as it was by 1.5 to 2 eV in our tests of three dioxides. Here k is in the reciprocal axes of the conventional cell."]}, "run_times": {"relaxation_and_ground_state": ["The learned potential PET-OMat, first guess at the structure, which DFT may not use (18 atoms): 12 s on 4 vCPUs (AMD EPYC).", "r²SCAN+U+rVV10 single point, 22 runs (spin-polarised): from 20 s (18 atoms, 48 k-points, light settings) to 5.2 min (36 atoms, 48 k-points) on 16 vCPUs, summing to 37 min.", "r²SCAN+U+rVV10 relaxation, with its SCF unconverged (18 atoms, 36 k-points, spin-polarised): 3.1 min on 16 vCPUs (Intel Xeon).", "r²SCAN+U+rVV10 relaxation, 2 runs (18 atoms, spin-polarised): 1.7 min (48 k-points, 2 steps) and 43 min (36 k-points, 19 steps) on 16 vCPUs.", "r²SCAN+U+rVV10 single point with band energies, 4 runs (18 atoms, spin-polarised): from 67 s (36 k-points, bands at 19 k-points) to 3.2 min (96 k-points, bands at 115 k-points) on 16 vCPUs (Intel Xeon), summing to 9.4 min.", "r²SCAN+U+rVV10+SOC single point with band energies (18 atoms, 36 k-points, bands at 19 k-points): 8.8 min on 16 vCPUs (Intel Xeon).", "Together these used 28 vCPU-hours."]}}